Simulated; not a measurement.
{"step": "SiBrI2* → SiI2* + Br*", "face": "tetragonal MoSi₂(112)", "about": "Part of a network of reactions for the thermal atomic layer deposition of MoSi2 on itself. The slab was cut from the crystal at rev-vdW-DF2's lattice (a = 3.215, c = 7.867 Å), and is 8.3 Å thick, with its lowest 57% of atoms held and Si outermost. In rev-vdW-DF2 it had the lowest surface energy of 19 endings of 9 low-index faces that aren't polar, each in its smallest cell, at chemical potentials midway between those of the film's equilibria with its two neighbouring solids. In rev-vdW-DF2's tests of this slab with Cl, CO and an adatom, a finer k-mesh than the energies' moved an energy of adsorption by up to 0.02 eV (1.8%), a wider cell (where the site was the same) by 0.03 eV (2.3%), and more held layers by 0.09 eV (7.4%), where the percentages are of those energies' mean size. Its outer atoms shift off their symmetric places, in patterns that lie within 0.02 eV a cell of one another. The film is taken to be this form of the crystal, though it may grow in another, or be amorphous.", "method": "Plane-wave PAW DFT in our DFT code. rev-vdW-DF2 made the structures and vibrations, from starts that learned potentials proposed, and r²SCAN+rVV10, optB88-vdW and RPBE are single points on those structures. optB88-vdW is close kin to rev-vdW-DF2, so their agreement shows little, and RPBE has no dispersion, so it binds large fragments too weakly. A star marks what is adsorbed. Each fragment is alone in its cell on a clean face, where a film that grows is crowded and rough. Energies are electronic, with no zero-point energy unless they say so. The slab is Mo24Si60, with its lowest 48 atoms held, in a cell of 1.24 nm² by 25 Å, with a dipole correction. Its k-mesh is 2×2 shifted for structures and 3×3 for energies, which are extrapolated from a Gaussian smearing of 0.2 eV. Each energy had a search for lower electronic states. rev-vdW-DF2's also tested for a magnet, and the other methods have spin only where it found one. Wavenumbers are with the slab held still, so by the reduced mass the stretch of a bond to one of its atoms is too low, by up to about half where that atom is much the lighter. Reactants and products are each at their lowest found, and apart, from runs that aren't among those timed here. Atoms count as bonded within 1.22 times the sum of their covalent radii plus 0.1 Å, and hollows of different stacking aren't told apart.", "search": "The learned potential PET-MAD began 18 scans and 40 guesses with the bonds half made, and refined the lowest, which it also tried at 24 other places. Another learned potential climbed from 32 copies of the lowest tops. DFT tried 3 of the lowest paths, and a lower one may exist. Moves between sites and conformers are taken to be faster than the step. One calculator jumped between all these structures, which is the likely cause of any warning on its trajectory's energy.", "known_errors": ["Against 15 barriers of small molecules on Ru, Rh, Ir and NiAl, derived from measurements (three are those of functionals that match molecular beams, one of them RPBE), the mean absolute error was 0.41 eV (46% of the mean size) in rev-vdW-DF2, 0.50 (55%) in r²SCAN+rVV10, 0.35 (39%) in optB88-vdW and 0.16 (18%) in RPBE. On average rev-vdW-DF2 put the 7 from the gas 0.56 eV (77%) too low, the 5 splittings on the surface 0.29 eV (31%) too low and the 3 recombinations 0.28 eV (22%) too high. In rev-vdW-DF2, 29 differences between them of over 0.2 eV (0.87 on average) were 58% off, and 86% had the right sign. So rev-vdW-DF2 missed our pass mark (0.2 eV and 25%, with differences under 50% off and 85% right in sign). RPBE met it. Trends between faces are barely tested. No measured case had a halogen, a precursor or a large ligand, or was on Mo or a silicide.", "A random 162 steps were searched again on PET-MAD alone, about three times as hard and from another seed. In rev-vdW-DF2 its top was over 0.1 eV lower (about 14% of a typical barrier) in 24, and that much higher in 11. Only 10 of the lower ones were converged saddles that lead to the products, and those were at most 0.5 eV lower.", "As a test of the program alone, VASP made r²SCAN+rVV10 single points on the same structures for 1099 steps of smaller fragments without spin. Its barriers differed from our DFT code's by a mean 0.004 eV (0.6% of their mean size), and by at most 0.03."], "outcome": "The top is a saddle that was converged on DFT's forces, with a negative curvature along its mode. DFT relaxations from its two sides gave the structures before and after it. Those could stop at 0.05 eV/Å, so either may be a shelf and no true minimum.", "top_above_the_reactants_eV": {"r²SCAN+rVV10": 0.56, "optB88-vdW": 0.49}, "reaction_energy_eV": {"rev-vdW-DF2": -0.48, "r²SCAN+rVV10": -0.48, "optB88-vdW": -0.39, "RPBE": -0.34, "range": "0.14 eV, 33% of their mean size (0.09 eV without RPBE)", "signs": "agree"}, "rates": {"about": "By transition-state theory, at kT/h over the highest in free energy of the top and the two sides, with no tunnelling, diffusion or count of equivalent paths. Where two fragments meet, a constant is per site, and is to be multiplied by both coverages. The adsorbate's atoms vibrate harmonically on a rigid slab, with imaginary modes and those under 50 cm⁻¹ raised to that, which understates the entropy of what is loosely bound.", "°C": [200, 300, 400], "forward": {"rev-vdW-DF2_zero_point_change_to_the_top_eV": -0.02, "rev-vdW-DF2_prefactor_over_the_top_at_300_°C_per_s": "2.8e+12", "log10_rate_constant_per_s": {"rev-vdW-DF2": [7.7, 8.5, 9.1], "r²SCAN+rVV10": [6.7, 7.7, 8.4], "optB88-vdW": [7.4, 8.3, 8.9], "RPBE": [7.7, 8.6, 9.2], "range": [1.0, 0.9, 0.8], "range_without_RPBE": [1.0, 0.8, 0.7]}}, "backward": {"rev-vdW-DF2_zero_point_change_to_the_top_eV": -0.01, "rev-vdW-DF2_prefactor_over_the_top_at_300_°C_per_s": "2.3e+12", "log10_rate_constant_per_s": {"rev-vdW-DF2": [2.4, 4.2, 5.4], "r²SCAN+rVV10": [1.3, 3.3, 4.6], "optB88-vdW": [3.1, 4.7, 5.9], "RPBE": [3.9, 5.4, 6.4], "range": [2.6, 2.1, 1.8], "range_without_RPBE": [1.8, 1.4, 1.3]}}}, "in_rev-vdW-DF2": {"apart": {"SiBrI2*": "Si to 1 Si", "Br*": "Br to 1 Si", "SiI2*": "Si to 1 Mo and 1 Si"}, "along_the_path": {"before": {"eV_against_the_top_on_the_structures_mesh": -0.49, "parting_Br1–Si2_Å": 2.25, "bonded": "Si to 1 Si"}, "top": {"eV_against_the_top_on_the_structures_mesh": 0.0, "parting_Br1–Si2_Å": 2.58, "bonded": "Br to 1 Si; Si to 1 Si"}, "after": {"eV_against_the_top_on_the_structures_mesh": -0.72, "parting_Br1–Si2_Å": 3.92, "bonded": "Br to 1 Si; Si to 2 Si"}}, "at_the_top": {"bonds_to_the_slab_Å": {"Br1–Si(s)": [2.55], "Si2–Si(s)": [2.39]}, "own_bonds_Å": {"Br1–Si2": 2.58, "Si2–I3": 2.5, "Si2–I4": 2.48}, "bader_charge_e": -0.41, "bader_charges_e": {"Br1": -0.49, "Si2": 0.91, "I3": -0.41, "I4": -0.41}, "work_function_eV": {"clean": 4.58, "with_it": 4.77}, "largest_move_of_a_slab_atom_Å": 0.55, "wavenumbers_cm-1": "24i 7 26 41 48 58 77 95 108 216 332 362", "structure_Å": "Br1 0.00 0.00 2.47; Si2 1.94 -1.68 2.21; I3 3.65 -0.29 3.36; I4 1.04 -3.44 3.72; Si(s) -0.41 0.56 0.02; Si(s) 2.74 -2.55 0.12"}}, "doubts": ["Some of these results are doubtful; see the notes after them."], "notes_on_the_results": {"doubts": ["SiI2* has a pose 0.12 eV lower in rev-vdW-DF2 that counts as broken, though its Si–I distance is only 3.30 Å, so its energy depends on where a bond is taken to end.", "The top moves distant atoms of the slab by up to 0.46 Å, so its energy may include a change of the face itself."]}, "run_times": ["a search for a fragment's poses with the learned potential PET-MAD (88 atoms): 426 s on 16 vCPUs (AMD EPYC).", "a search for a step's saddles with the learned potential PET-MAD (88 atoms): 925 s on 16 vCPUs (AMD EPYC).", "rev-vdW-DF2 search for a saddle and its ends in our DFT code, with the learned potential PET-MAD choosing the steps, 2 runs (88 atoms): 820 to 847 s each on 16 vCPUs (AMD EPYC, Intel Xeon).", "rev-vdW-DF2 relaxation of a slab in our DFT code (84 atoms): 23 s on 16 vCPUs (AMD EPYC).", "rev-vdW-DF2 single point on a slab in our DFT code, with a search for lower electronic states, 3 runs (84 to 88 atoms): 16 to 527 s each on 16 vCPUs (AMD EPYC, Intel Xeon).", "r²SCAN+rVV10 single point on a slab in our DFT code, with a search for lower electronic states, 2 runs (84 to 88 atoms): 92 to 98 s each on 16 vCPUs (AMD EPYC).", "optB88-vdW single point on a slab in our DFT code, with a search for lower electronic states, 2 runs (84 to 88 atoms): 29 to 33 s each on 16 vCPUs (AMD EPYC).", "RPBE single point on a slab in our DFT code, with a search for lower electronic states, 2 runs (84 to 88 atoms): 27 to 41 s each on 16 vCPUs (AMD EPYC).", "searches for saddles and their ends with a learned potential, and not DFT (88 atoms): 28 s on one shared H100.", "rev-vdW-DF2 force constants of an adsorbate by finite differences in our DFT code (88 atoms): 209 s on 16 vCPUs (AMD EPYC)."]}